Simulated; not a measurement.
{"property": "hyperfine couplings of a paramagnetic defect, as ESR and ENDOR would see them", "host": "Hf₀.₅Zr₀.₅O₂ in hafnia's polar orthorhombic form, with Hf and Zr in alternate (001) planes", "formula": "HfZrO4", "defect": "N on a site of O next to Sr on a site of Hf", "symbol": "N_O–Sr_Hf", "charge": 2, "spin_S": "1/2", "lies_on": "site 2 of O's 4 kinds (2 Hf and 1 Zr at a mean 2.11 Å in the crystal)", "method": "Every coupling is calculated by DFT, and not measured, in the plane-wave PAW program VASP 6.6.1 (a patched build), with the tensors as in Szász, Hornos, Marsman and Gali (Phys. Rev. B 88, 075202). Each is under its method's name: the screened hybrid HSE06; DD-PBE0, an unscreened hybrid with a share of 1/ε∞ = 0.205 of exact exchange (with ε∞ from r²SCAN in our DFT code); the meta-GGA r²SCAN; or the GGA PBEsol. With less exact exchange a trapped carrier tends to spread further. The cell has 144 sites, on r²SCAN's lattice from our DFT code, with the Γ point alone, a cutoff of 400 eV and the PAW files Hf_sv, N, O, Sr_sv_GW and Zr_sv_GW. The starting structure and the spin came from an earlier search over sites, shapes and spins, in r²SCAN and HSE06 in our DFT code. HSE06 relaxed it at that spin, aiming at forces under 0.05 eV/Å. Each method was then made self-consistent at that one structure and spin, from HSE06's orbitals. The contact term includes VASP's perturbative term for the core's polarisation at N and O, which VASP finds with a GGA's potential in every method. It leaves out the frozen core's polarisation at Hf, Sr and Zr. No quadrupole coupling is given for Hf, as the field gradient there depends too much on the PAW file or on spin–orbit coupling. The calculation is scalar-relativistic, with no spin–orbit coupling, and so has no g shift and no orbital term. It has no vibrations either. Nuclear spins, moments and abundances are from EasySpin's table, after Stone (IAEA INDC(NDS)-0658 and 0650).", "lab_check": "For nuclei other than transition-metal guests' own, the method passed its check against 73 measured couplings of 45 centres: HSE06's median error in a coupling's size was 7%, with 65 within 30%. DD-PBE0's was 7%, r²SCAN's 10% and PBEsol's 19%. HSE06's median error in 16 measured quadrupole couplings' sizes was 8%, and 58 of 71 centres had the point group of their source's model. Signs weren't checked, and many of the measured values were read from abstracts or from others' tables. Another 8 measured centres have no finished calculation.", "known_error": "In tests in HSE06 on a few centres, the largest coupling of the atom with the most spin changed by up to 7% in a cell twice as large (5 centres, in SiC, AlN, Si₃N₄ and HfO₂), by up to 3% with a higher cutoff and finer grids (9 centres), and by under 1% when relaxed further (10). In the first two of those tests, weaker couplings changed by up to 11% and 6%. All of those were at the Γ point. For five more centres in smaller cells of InGaZnO₄, In₂O₃ and ZnO, three of them at a mean-value point, the higher cutoff and finer grids changed none by over 4%. In narrower gaps the spin reaches further, and the errors are larger: for Se⁺ in Si, in PBEsol, 512 sites on a mesh changed the nearest Si's coupling by about 20%, and a weaker one by over a factor of two. Each PAW file was tested on a few small radicals or free ions, against all-electron X2C in PySCF in the same functional, with the coupling's operator by our own code. Each isotope below has VASP's error in a for the worst test with s-like spin, and for the worst with pure p or d spin, whose a comes from polarisation alone, where there was such a test. Those errors are percentages of the all-electron HSE06 value, and a positive one lies on the side away from zero. With p or d spin, much of r²SCAN's and PBEsol's difference from HSE06 in a is this error in the core's treatment, so b and the atoms' spins compare the functionals more fairly. The field gradients weren't tested in that way. Quadrupole couplings of B, Zn, Ga, Ge and In may be somewhat off. Searching 61 defects again, with three times the random moves, found a lower state at 7 of their 183 stable charges (4%).", "definitions": "Couplings are for H = S·A·I, with the state's whole spin S, and include the sign of the isotope's magnetic moment. The isotropic part a is the contact term. The axial part b is half of the dipolar principal value of largest size, so an axial tensor has a + 2b along its axis and a − b across it. At g = 2, 28.0 MHz splits a line by 1 mT. Vzz is the electric field gradient's principal value of largest size, and η is |Vxx − Vyy|/|Vzz|. In the methods other than HSE06, b and Vzz are from the principal values whose axes lie nearest to HSE06's. An atom's spin is the net spin, in electrons, of all the space that is nearer to it than to any other atom, so a vacancy's is shared among its neighbours. The parts by angular momentum are those within its PAW sphere, which misses much of a diffuse orbital and can take in some of a neighbour's. Places are in Å from the defect's middle. They and the axes are in the Cartesian frame of the primitive cell below. A small v is a vacancy.", "notes": ["A small a of Zr is rough, and wasn't used in finding the point group. The couplings were calculated with VASP's fine grid doubled. "], "structure_in_HSE06": {"in_words": "One N lies between the sites, with 2 O at 1.32 to 1.35 Å, 1 Zr at 2.23 Å, 1 Sr at 2.53 Å and 1 Hf at 2.65 Å. One Sr lies on a 7-fold site of Hf, with 7 O at 2.26 to 2.79 Å and 1 N at 2.53 Å. A 3-fold site of O is empty, 1.67 Å from the N and 1.88 Å from the Sr. Those two atoms are 2.53 Å apart.", "atoms_as_element_x_y_z_spin": ["N 0.81 0.89 -0.46 0.57", "Sr -0.07 -1.24 0.61 0.00", "O 1.84 0.08 -0.30 0.18", "O 1.23 2.16 -0.56 0.16", "O -1.42 2.37 -0.77 0.00", "Zr -0.30 1.36 -2.34 0.02", "O -1.39 -2.49 1.94 0.00", "Hf -2.64 1.45 0.64 0.00", "O 0.82 -0.21 2.58 0.00", "O -1.56 -2.46 -0.81 0.00", "O 1.42 -2.73 1.89 0.00", "O 1.33 -2.71 -0.80 0.00", "O -3.19 -0.29 -0.21 0.00", "O -1.82 0.27 2.17 0.00", "O 0.66 -0.39 -2.71 0.01", "Hf 3.07 1.52 0.77 0.00", "O 1.48 2.43 1.86 0.01", "O -1.95 0.34 -2.79 0.00"]}, "spin_on_all_atoms_by_element": {"HSE06": {"Hf": 0.0, "N": 0.57, "O": 0.39, "Sr": 0.0, "Zr": 0.03}, "DD-PBE0": {"Hf": 0.01, "N": 0.56, "O": 0.4, "Sr": 0.0, "Zr": 0.03}, "r²SCAN": {"Hf": 0.01, "N": 0.55, "O": 0.41, "Sr": 0.0, "Zr": 0.03}, "PBEsol": {"Hf": 0.01, "N": 0.5, "O": 0.45, "Sr": 0.01, "Zr": 0.04}}, "isotopes": {"¹⁴N": {"I": "1", "γ/2π_MHz/T": 3.078, "Q_barn": 0.02044, "natural_abundance_percent": 99.632, "tests_on_radicals": {"with s-like spin": {"all_electron_a_in_HSE06_MHz": 127, "VASP's_error_percent": {"HSE06": 2, "r²SCAN": 13, "PBEsol": 5}}, "with pure p spin": {"all_electron_a_in_HSE06_MHz": 26.2, "VASP's_error_percent": {"HSE06": 6, "r²SCAN": 67, "PBEsol": 22}}, "VASP's_error_in_b_in_HSE06_percent": 3}}, "⁸⁷Sr": {"I": "9/2", "γ/2π_MHz/T": -1.851, "Q_barn": 0.305, "natural_abundance_percent": 7.0, "tests_on_radicals": {"with s-like spin": {"all_electron_a_in_HSE06_MHz": -405, "VASP's_error_percent": {"HSE06": -2, "r²SCAN": 24, "PBEsol": -1}}, "VASP's_error_in_b_in_HSE06_percent": 8}}, "¹⁷O": {"I": "5/2", "γ/2π_MHz/T": -5.774, "Q_barn": -0.0256, "natural_abundance_percent": 0.038, "tests_on_radicals": {"with s-like spin": {"all_electron_a_in_HSE06_MHz": -275, "VASP's_error_percent": {"HSE06": 3, "r²SCAN": 15, "PBEsol": 6}}, "with pure p spin": {"all_electron_a_in_HSE06_MHz": -58.8, "VASP's_error_percent": {"HSE06": 5, "r²SCAN": 69, "PBEsol": 19}}, "VASP's_error_in_b_in_HSE06_percent": 2}}, "⁹¹Zr": {"I": "5/2", "γ/2π_MHz/T": -3.975, "Q_barn": -0.176, "natural_abundance_percent": 11.22, "tests_on_radicals": {"with pure d spin": {"all_electron_a_in_HSE06_MHz": 241, "VASP's_error_percent": {"HSE06": 16, "r²SCAN": 58}}, "with s-like spin": {"all_electron_a_in_HSE06_MHz": -255, "VASP's_error_percent": {"HSE06": -12, "r²SCAN": -9, "PBEsol": -10}}, "VASP's_error_in_b_in_HSE06_percent": 0}}, "¹⁷⁷Hf": {"I": "7/2", "γ/2π_MHz/T": 1.728, "Q_barn": 3.37, "natural_abundance_percent": 18.6, "tests_on_radicals": {"with pure d spin": "none", "with s-like spin": {"all_electron_a_in_HSE06_MHz": 511, "VASP's_error_percent": {"HSE06": 10, "r²SCAN": 10, "PBEsol": 12}}, "VASP's_error_in_b_in_HSE06_percent": -7}}}, "about_the_shells": "No symmetry was imposed on the runs. The approximate point group has those of the crystal's operations that keep the nearby atoms within 0.07 Å (0.2 Å in a flexible network, if its bonds match), and the main spins and their couplings within 15%, in HSE06 or on a mesh if one was run. Spins and tensors are averaged over it, since the supercell and its k-point often have less symmetry than the defect. Where they split like nuclei by more than that, the group found is too low. A shell is the nuclei of one element that lie about as far from the defect's middle and whose principal values match within about 5% of the largest, by symmetry or by chance. Its values are their mean, and its place, neighbours and axis are those of one of them. Only the defect's own atoms, those with the most spin and the most strongly coupled are given, and none that lies nearly as close to the defect's image in the next cell. The values are for one frozen structure, whose spin can be gathered on fewer atoms than ESR finds. A real centre that hops or tunnels between like distortions shows their average, and one on another of the host's sites may differ.", "approximate_point_group": "C1", "shells": [{"nucleus": "¹⁴N", "count": 1, "role": "the defect's own and the one with the most spin in HSE06", "place_Å": "0.81 0.89 -0.46", "neighbours": "2 O at 1.32 to 1.35 Å, 1 Zr at 2.23 Å, 1 Sr at 2.53 Å and 1 Hf at 2.65 Å", "spin_on_each_atom": {"HSE06": 0.571, "DD-PBE0": 0.561, "r²SCAN": 0.549, "PBEsol": 0.5}, "spin_in_its_sphere_in_HSE06": {"s": 0.019, "p": 0.41}, "isotropic_a_MHz": {"HSE06": 35.5, "DD-PBE0": 32.4, "r²SCAN": 46.7, "PBEsol": 19.8}, "core's_part_of_a_in_HSE06_MHz": -34.5, "axial_b_MHz": {"HSE06": 35.3, "DD-PBE0": 34.6, "r²SCAN": 34.7, "PBEsol": 30.0}, "principal_values_in_HSE06_MHz": [106, 1.02, -0.57], "axis_of_b_in_HSE06": "-0.14 0.08 0.99", "quadrupole_coupling_eQVzz/h_MHz": {"HSE06": 4.82, "DD-PBE0": 4.83, "r²SCAN": 4.89, "PBEsol": 4.78}, "η_in_HSE06": 0.3}, {"nucleus": "⁸⁷Sr", "count": 1, "role": "the defect's own", "place_Å": "-0.07 -1.24 0.61", "from_the_nearest_atom_with_the_most_spin_Å": 2.53, "neighbours": "7 O at 2.26 to 2.79 Å and 1 N at 2.53 Å", "spin_on_each_atom": {"HSE06": 0.003, "DD-PBE0": 0.004, "r²SCAN": 0.003, "PBEsol": 0.005}, "spin_in_its_sphere_in_HSE06": {"s": -0.001, "d": 0.002, "f": 0.001}, "isotropic_a_MHz": {"HSE06": 1.8, "DD-PBE0": 1.72, "r²SCAN": 1.41, "PBEsol": 1.25}, "axial_b_MHz": {"HSE06": -0.57, "DD-PBE0": -0.57, "r²SCAN": -0.58, "PBEsol": -0.58}, "principal_values_in_HSE06_MHz": [2.45, 2.3, 0.65], "axis_of_b_in_HSE06": "-0.45 0.89 0.03", "quadrupole_coupling_eQVzz/h_MHz": {"HSE06": 79.7, "DD-PBE0": 79.4, "r²SCAN": 81.5, "PBEsol": 75.0}, "η_in_HSE06": 0.43}, {"nucleus": "¹⁷O", "count": 1, "place_Å": "1.84 0.08 -0.30", "from_the_nearest_atom_with_the_most_spin_Å": 1.32, "neighbours": "1 N at 1.32 Å, 1 Hf at 2.17 Å, 1 Zr at 2.44 Å and 1 Sr at 2.49 Å", "spin_on_each_atom": {"HSE06": 0.177, "DD-PBE0": 0.178, "r²SCAN": 0.176, "PBEsol": 0.18}, "spin_in_its_sphere_in_HSE06": {"s": 0.003, "p": 0.136}, "isotropic_a_MHz": {"HSE06": -17.4, "DD-PBE0": -15.5, "r²SCAN": -25.5, "PBEsol": -7.13}, "core's_part_of_a_in_HSE06_MHz": 25.0, "axial_b_MHz": {"HSE06": -32.6, "DD-PBE0": -32.4, "r²SCAN": -31.9, "PBEsol": -30.7}, "principal_values_in_HSE06_MHz": [-82.6, 16.3, 13.9], "axis_of_b_in_HSE06": "-0.24 0.04 0.97", "quadrupole_coupling_eQVzz/h_MHz": {"HSE06": -12.0, "DD-PBE0": -11.9, "r²SCAN": -11.9, "PBEsol": -11.1}, "η_in_HSE06": 0.43}, {"nucleus": "¹⁷O", "count": 1, "place_Å": "1.23 2.16 -0.56", "from_the_nearest_atom_with_the_most_spin_Å": 1.35, "neighbours": "1 N at 1.35 Å, 2 Hf at 2.35 Å and 2 Zr at 2.48 to 2.51 Å", "spin_on_each_atom": {"HSE06": 0.162, "DD-PBE0": 0.165, "r²SCAN": 0.167, "PBEsol": 0.172}, "spin_in_its_sphere_in_HSE06": {"s": 0.003, "p": 0.128}, "isotropic_a_MHz": {"HSE06": -18.6, "DD-PBE0": -16.8, "r²SCAN": -27.1, "PBEsol": -8.81}, "core's_part_of_a_in_HSE06_MHz": 23.7, "axial_b_MHz": {"HSE06": -30.6, "DD-PBE0": -30.6, "r²SCAN": -30.8, "PBEsol": -30.2}, "principal_values_in_HSE06_MHz": [-79.7, 13.0, 10.9], "axis_of_b_in_HSE06": "-0.06 0.07 1.00", "quadrupole_coupling_eQVzz/h_MHz": {"HSE06": -11.7, "DD-PBE0": -11.6, "r²SCAN": -11.5, "PBEsol": -10.7}, "η_in_HSE06": 0.28}, {"nucleus": "⁹¹Zr", "count": 1, "place_Å": "-0.30 1.36 -2.34", "from_the_nearest_atom_with_the_most_spin_Å": 2.23, "neighbours": "6 O at 1.99 to 2.48 Å and 1 N at 2.23 Å", "spin_on_each_atom": {"HSE06": 0.018, "DD-PBE0": 0.018, "r²SCAN": 0.018, "PBEsol": 0.022}, "spin_in_its_sphere_in_HSE06": {"s": 0.004, "p": 0.003, "d": 0.01, "f": 0.001}, "isotropic_a_MHz": {"HSE06": -18.3, "DD-PBE0": -18.2, "r²SCAN": -16.8, "PBEsol": -17.8}, "axial_b_MHz": {"HSE06": -6.06, "DD-PBE0": -6.05, "r²SCAN": -5.91, "PBEsol": -6.03}, "principal_values_in_HSE06_MHz": [-30.4, -12.9, -11.5], "axis_of_b_in_HSE06": "0.52 -0.53 0.67", "quadrupole_coupling_eQVzz/h_MHz": {"HSE06": 72.3, "DD-PBE0": 72.3, "r²SCAN": 71.6, "PBEsol": 71.5}, "η_in_HSE06": 0.88}, {"nucleus": "⁹¹Zr", "count": 1, "place_Å": "2.47 -1.43 -2.11", "from_the_nearest_atom_with_the_most_spin_Å": 3.3, "neighbours": "7 O at 2.05 to 2.44 Å", "spin_on_each_atom": {"HSE06": 0.007, "DD-PBE0": 0.007, "r²SCAN": 0.007, "PBEsol": 0.009}, "spin_in_its_sphere_in_HSE06": {"s": 0.002, "p": 0.001, "d": 0.002}, "isotropic_a_MHz": {"HSE06": -14.3, "DD-PBE0": -14.5, "r²SCAN": -14.4, "PBEsol": -16.4}, "axial_b_MHz": {"HSE06": -2.06, "DD-PBE0": -2.11, "r²SCAN": -2.15, "PBEsol": -2.33}, "principal_values_in_HSE06_MHz": [-18.4, -12.3, -12.1], "axis_of_b_in_HSE06": "-0.41 0.64 0.65", "quadrupole_coupling_eQVzz/h_MHz": {"HSE06": -58.6, "DD-PBE0": -58.5, "r²SCAN": -57.5, "PBEsol": -57.1}, "η_in_HSE06": 0.47}, {"nucleus": "¹⁷O", "count": 1, "place_Å": "0.66 -0.39 -2.71", "from_the_nearest_atom_with_the_most_spin_Å": 2.59, "neighbours": "2 Zr at 2.03 to 2.17 Å and 1 Hf at 2.14 Å", "spin_on_each_atom": {"HSE06": 0.009, "DD-PBE0": 0.009, "r²SCAN": 0.01, "PBEsol": 0.012}, "spin_in_its_sphere_in_HSE06": {"p": 0.006}, "isotropic_a_MHz": {"HSE06": -1.61, "DD-PBE0": -1.56, "r²SCAN": -2.33, "PBEsol": -1.25}, "core's_part_of_a_in_HSE06_MHz": 1.0, "axial_b_MHz": {"HSE06": -1.79, "DD-PBE0": -1.81, "r²SCAN": -2.0, "PBEsol": -1.99}, "principal_values_in_HSE06_MHz": [-5.18, 0.36, 0.0], "axis_of_b_in_HSE06": "0.33 0.20 0.92", "quadrupole_coupling_eQVzz/h_MHz": {"HSE06": 1.57, "DD-PBE0": 1.53, "r²SCAN": 1.42, "PBEsol": 1.32}, "η_in_HSE06": 0.29}, {"nucleus": "¹⁷⁷Hf", "count": 1, "place_Å": "3.07 1.52 0.77", "from_the_nearest_atom_with_the_most_spin_Å": 2.65, "neighbours": "7 O at 2.01 to 2.35 Å and 1 N at 2.65 Å", "spin_on_each_atom": {"HSE06": 0.001, "DD-PBE0": 0.001, "r²SCAN": 0.001, "PBEsol": 0.003}, "isotropic_a_MHz": {"HSE06": 3.21, "DD-PBE0": 3.36, "r²SCAN": 2.76, "PBEsol": 3.08}, "axial_b_MHz": {"HSE06": 0.63, "DD-PBE0": 0.66, "r²SCAN": 0.6, "PBEsol": 0.75}, "principal_values_in_HSE06_MHz": [4.47, 2.98, 2.19], "axis_of_b_in_HSE06": "0.83 0.43 0.36"}], "agreement_between_methods": {"about": "Each is against HSE06. The overlap is 1 − Σ|s − s′|/Σ(|s| + |s′|) over all atoms, and is 1 where their spins are the same. The counts and the mean are over the shells above that have a principal value of 5 MHz or more in HSE06, and the mean is of the changes' sizes, in the principal value whose axis lies nearest to that of HSE06's largest. DD-PBE0 has nearly HSE06's share of exact exchange in this host, so their agreement is little test.", "DD-PBE0": {"overlap_of_the_atoms'_spins": 0.99, "shells_with_the_same_sign_of_a": "6 of 6", "same_strongest_shell": true, "mean_change_in_the_largest_principal_value_percent": 2}, "r²SCAN": {"overlap_of_the_atoms'_spins": 0.98, "shells_with_the_same_sign_of_a": "6 of 6", "same_strongest_shell": true, "mean_change_in_the_largest_principal_value_percent": 10}, "PBEsol": {"overlap_of_the_atoms'_spins": 0.93, "shells_with_the_same_sign_of_a": "6 of 6", "same_strongest_shell": true, "mean_change_in_the_largest_principal_value_percent": 12}}, "host_crystal": {"space_group": "Pc", "primitive_cell_Å": ["0.0000 5.0511 0.0000", "-0.0077 0.0000 5.0781", "5.2654 0.0000 -0.0080"], "supercell_matrix": [[-2, 1, -1], [1, -2, -1], [-1, -2, 1]], "nearest_image_Å": 12.5}, "run_times": ["a rough start in PBEsol or PBEsol+U, an HSE06 relaxation, and the couplings in HSE06 and then in the three other methods, in VASP (144 atoms): 9,978 s on 16 vCPUs (AMD EPYC)."]}